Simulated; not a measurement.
{"title": "On amorphous AlF₃, one Al atom takes 1 I in exchange for the surface's halide", "sort": "ligand exchange", "process": "A model of a step in thermal atomic layer etching. Materials and reagents are varied systematically, so this pair needn't be a known or workable etch.", "surface": "amorphous AlF₃. The reacting atom is one of the top Al atoms, chosen for its low coordination. It starts with 5 F as neighbours, of which 1 F is terminal.", "notation": "Each energy is that of its equation's right side less the left, so it's negative where energy is released. What isn't in square brackets is a gas.", "series": [{"series": "On fluorides and fluorinated surfaces, a metal atom takes 1 I in exchange for the surface's halide", "what_changes": "the surface", "here": "amorphous AlF₃"}, {"series": "On surfaces of AlF₃, a metal atom takes 1 I in exchange for the surface's halide", "what_changes": "the face or the site", "here": "amorphous AlF₃"}, {"series": "On amorphous AlF₃, one Al atom takes 1 of an anionic ligand in exchange for the surface's halide", "what_changes": "the ligand", "here": "I"}, {"series": "On amorphous AlF₃, one Al atom takes one I after another", "what_changes": "their number", "here": 1}], "method": {"slab": "The slab is the lowest of 16 melts that were quenched within about 25 ps by the learned potential PET-MAD with D3(BJ). Both its sides were relaxed in r²SCAN+rVV10 before its lowest atoms were held. For this record DFT relaxed all but the 46 held atoms of the slab's 104 (Al₂₆F₇₈), in a periodic cell of 11.80 by 11.80 Å at 90° (1.39 nm²) that is 30 Å high.", "dft": "Plane-wave PAW DFT in our DFT code, with a cutoff of 570 eV (around which the plane waves fade out), the Γ point alone, Gaussian smearing of 0.02 eV and a dipole correction. Each gas is one molecule in a box, at the same cutoff. Structures were converged on r²SCAN+rVV10's own forces, to 0.03 eV/Å unless a doubt says otherwise, by our optimiser, in which a learned potential only chooses the next point. Each energy is then a single point with a search for lower electronic states, magnetic ones included. The values in HSE06-D3(BJ), rev-vdW-DF2, RPBE and ωB97M-V are such single points on r²SCAN+rVV10's structures, and not those methods' own minima or saddles. RPBE has no dispersion term, so can put a state that dispersion binds, as it does a large adsorbed molecule, far too high.", "search": "Each changed surface was searched with the potential PET-MAD-S 1.6, learned from r²SCAN without spin, with D3(BJ) added, in 144 to 576 relaxations from random starts, short hot dynamics, ligands placed anew and hops of anions. Only forms in which every ligand is whole and bonded to the reacting atom, and no other metal atom has moved by over 1.6 Å, were counted. Those counts include a deeper search, from new starts and with more moves of anions, for the surface without its Al atom and 3 F. The vacancy was also searched without the limit on moves, which gained 0.1 eV at most. Molecules' shapes and spins were searched with the learned potential OrbMol-v2. DFT relaxed the lowest one or few of each, and its own lowest is given. A lower form may exist."}, "known_errors": ["This sort missed our check against the temperatures at which chlorosilanes and TiCl₄ begin to etch fluoride powders, which tests only an order. Over 17 cases, the energy of an atom's whole removal from one flat face in r²SCAN+rVV10 put 28 of 38 like pairs (74%) in the measured order, where the mark was 75% and chance gives 50%. Those cases rest on seven slabs, and no other ligand or sort of surface was tested.", "A search with twice the effort and another seed led DFT to a form of one of the changed surfaces over 0.1 eV lower in 11 of 46 repeated cases (by up to 1.33 eV). Those repeats were made without any deeper search. On halides, slabs with 1.5 to 2.1 times the atoms changed 12 cases' energies by 0.076 eV on average (2.1% of their mean size), and by at most 0.22. VASP, on the same structures and where it found the same total moments, changed 26 cases' energies by 0.035 eV on average (1.3% of their mean size), and by at most 0.18. A finer k-mesh changed 24 cases' energies by 0.007 eV on average (0.2% of their mean size), and by at most 0.08.", "With two or more ligands on the atom, one search alone can miss a far lower form. ", "Molecules and crystals passed our check of the changes between like cases, against measured or tabulated enthalpies, which include the vibrations that these energies lack. r²SCAN+rVV10's mean errors, with their shares of the enthalpies' mean size, were 0.17 eV (5%) for 19 sublimations of halides, 0.10 eV (9%) for 13 gaseous dimers and adducts, 0.31 eV (33%) for 9 gas reactions that each exchange two to four F for Cl (half of it from InF₃ alone) and 0.33 eV (35%) for 4 reactions that form gaseous acetylacetonates. In the first two groups its values mostly lie above the enthalpies. On r²SCAN+rVV10's structures the four shares were 4, 8, 50 and 52% in HSE06-D3(BJ); 11, 10, 39 and 46% in rev-vdW-DF2; 43, 42, 41 and 53% in RPBE; 4, 5, 35 and 24% in ωB97M-V.", "Energies are electronic ones, extrapolated to no smearing, with no zero-point, thermal or entropy terms and no spin–orbit coupling. They hold for this slab and coverage, and the slab's size wasn't varied for this case.", "These are differences between minima. No barrier was calculated, nor any decomposition of the ligands, and each gas is the one written molecule, though some would condense or form larger ones."], "doubts": ["An amorphous surface has many unlike sites, and this is one site of one small model."], "values": [{"quantity": "energy to take up the last ligand from its acid", "definition": "[the starting surface] + HI → [the surface with 1 I on its Al atom and 1 F fewer] + HF", "eV": {"r²SCAN+rVV10": 0.51, "HSE06-D3(BJ)": 0.33, "rev-vdW-DF2": 0.5, "RPBE": 0.5, "ωB97M-V": 0.46}, "agreement": "The 4 methods with dispersion agree on the sign, and span 0.18 eV, or 35% of r²SCAN+rVV10's value. RPBE, without dispersion, has the same sign as r²SCAN+rVV10."}, {"quantity": "energy for the atom to leave with its ligands", "definition": "[the surface with 1 I on its Al atom and 1 F fewer] → [the surface without its Al atom and 3 F] + AlF₂I", "eV": {"r²SCAN+rVV10": 4.2, "HSE06-D3(BJ)": 3.82, "rev-vdW-DF2": 3.53, "RPBE": 2.2, "ωB97M-V": 4.06}, "agreement": "The 4 methods with dispersion agree on the sign, and span 0.67 eV, or 16% of r²SCAN+rVV10's value. RPBE, without dispersion, has the same sign as r²SCAN+rVV10."}, {"quantity": "energy for the atom to leave as its plain halide", "definition": "[the starting surface] → [the surface without its Al atom and 3 F] + AlF₃", "eV": {"r²SCAN+rVV10": 4.39, "HSE06-D3(BJ)": 3.93, "rev-vdW-DF2": 3.69, "RPBE": 2.43, "ωB97M-V": 4.2}, "agreement": "The 4 methods with dispersion agree on the sign, and span 0.70 eV, or 16% of r²SCAN+rVV10's value. RPBE, without dispersion, has the same sign as r²SCAN+rVV10."}, {"quantity": "energy of the whole removal from this site", "definition": "[the starting surface] + HI → [the surface without its Al atom and 3 F] + AlF₂I + HF", "eV": {"r²SCAN+rVV10": 4.71, "HSE06-D3(BJ)": 4.15, "rev-vdW-DF2": 4.03, "RPBE": 2.7, "ωB97M-V": 4.52}, "agreement": "The 4 methods with dispersion agree on the sign, and span 0.68 eV, or 14% of r²SCAN+rVV10's value. RPBE, without dispersion, has the same sign as r²SCAN+rVV10."}, {"quantity": "dimerisation energy of the product", "definition": "2 AlF₂I → (AlF₂I)₂", "eV": {"r²SCAN+rVV10": -2.11, "HSE06-D3(BJ)": -1.97, "rev-vdW-DF2": -1.79, "RPBE": -1.44, "ωB97M-V": -2.0}, "agreement": "The 4 methods with dispersion agree on the sign, and span 0.32 eV, or 15% of r²SCAN+rVV10's value. RPBE, without dispersion, has the same sign as r²SCAN+rVV10."}, {"quantity": "energy to take up the last ligand from another reagent", "definition": "[the starting surface] + SiI₄ → [the surface with 1 I on its Al atom and 1 F fewer] + SiFI₃", "eV": {"r²SCAN+rVV10": -0.06, "HSE06-D3(BJ)": -0.05, "rev-vdW-DF2": 0.0, "RPBE": 0.02, "ωB97M-V": -0.11}, "agreement": "The 4 methods with dispersion span 0.11 eV."}, {"quantity": "energy of the whole removal from this site by that reagent", "definition": "[the starting surface] + SiI₄ → [the surface without its Al atom and 3 F] + AlF₂I + SiFI₃", "eV": {"r²SCAN+rVV10": 4.14, "HSE06-D3(BJ)": 3.77, "rev-vdW-DF2": 3.53, "RPBE": 2.22, "ωB97M-V": 3.95}, "agreement": "The 4 methods with dispersion agree on the sign, and span 0.61 eV, or 15% of r²SCAN+rVV10's value. RPBE, without dispersion, has the same sign as r²SCAN+rVV10."}], "states": {"about": "All of these are r²SCAN+rVV10's, unless a key names another method. An atom's number is its place in the cell, and a bonded neighbour is any atom within about 1.3 times the sum of the covalent radii. A slab's gap and edges are those of the whole thin slab at its k-points, surface states and underside included, so they aren't the material's own. Where a molecule has no bound empty level, its LUMO is a state of its box. The dipole is the whole cell's, and is positive where its positive end is on top. Numbers differ from state to state. Positions are those of the reacting atom, its ligands and their bonded neighbours, or of the atoms around a vacancy, with the vacuum along +z.", "each": [{"state": "the starting surface", "formula": "Al₂₆F₇₈", "bonded_neighbours_Å": {"Al17": "F99 1.64, F79 1.80, F37 1.80, F102 1.83, F95 1.86"}, "bonds_that_tie_it_to_the_surface_Å": {"Al17": [1.8, 1.8, 1.83, 1.86]}, "bader_charges_e": {"Al17": 2.64}, "gap_eV": {"r²SCAN+rVV10": 6.56, "HSE06-D3(BJ)": 7.94}, "band_edges_from_the_vacuum_eV": {"r²SCAN+rVV10": {"highest_filled": -9.36, "lowest_empty": -2.8}, "HSE06-D3(BJ)": {"highest_filled": -10.57, "lowest_empty": -2.63}}, "dipole_e_Å": 0.62, "positions_Å": "Al17 8.90 16.93 15.01; F37 7.12 16.92 14.73; F79 10.69 17.07 14.83; F95 8.91 18.77 14.82; F99 8.87 16.38 16.55; F102 8.98 15.66 13.69"}, {"state": "the surface with 1 I on its Al atom and 1 F fewer", "formula": "Al₂₆IF₇₇", "other_starts_relaxed_by_dft_lie_higher_by_eV": [0.25], "bonded_neighbours_Å": {"Al17": "F79 1.80, F37 1.81, F101 1.84, F95 1.87, I104 2.47"}, "bonds_that_tie_it_to_the_surface_Å": {"Al17": [1.8, 1.81, 1.84, 1.87]}, "ligands'_bonds_to_metal_atoms_Å": ["I: I104–Al17 2.47"], "rise_from_its_starting_place_Å": 0.03, "bader_charges_e": {"Al17": 2.56, "I104": -0.74}, "gap_eV": {"r²SCAN+rVV10": 4.41, "HSE06-D3(BJ)": 5.06}, "band_edges_from_the_vacuum_eV": {"r²SCAN+rVV10": {"highest_filled": -7.14, "lowest_empty": -2.72}, "HSE06-D3(BJ)": {"highest_filled": -7.61, "lowest_empty": -2.54}}, "dipole_e_Å": 0.69, "positions_Å": "Al17 8.90 16.90 15.05; F37 7.12 16.91 14.73; F79 10.69 17.07 14.83; F95 8.91 18.76 14.82; F101 8.98 15.67 13.68; I104 8.87 16.03 17.35"}, {"state": "HI", "formula": "HI", "bonded_neighbours_Å": {"H1": "I2 1.61"}, "bader_charges_e": {"H1": -0.06, "I2": 0.06}}, {"state": "HF", "formula": "HF", "bonded_neighbours_Å": {"H1": "F2 0.92"}, "bader_charges_e": {"H1": 0.72, "F2": -0.72}}, {"state": "the surface without its Al atom and 3 F", "formula": "Al₂₅F₇₅", "other_starts_relaxed_by_dft_lie_higher_by_eV": [0.28, 0.29, 0.43, 0.45, 0.72], "bonded_neighbours_Å": {"F36": "Al21 1.72, Al14 1.96", "F92": "Al14 1.66", "Al10": "F100 1.73, F44 1.73, F66 1.75, F70 1.76, F59 1.83", "Al14": "F92 1.66, F35 1.85, F45 1.86, F66 1.86, F89 1.87, F36 1.96", "Al21": "F26 1.71, F36 1.72, F37 1.75, F42 1.80, F75 1.82", "Al23": "F76 1.71, F97 1.73, F59 1.74, F96 1.76, F34 1.80", "F96": "Al23 1.76, Al16 1.88", "Al16": "F30 1.63, F87 1.76, F88 1.80, F81 1.87, F96 1.88"}, "gap_eV": {"r²SCAN+rVV10": 6.15, "HSE06-D3(BJ)": 7.52}, "dipole_e_Å": 0.1, "positions_Å": "Al10 11.56 5.80 13.32; Al14 8.76 7.96 13.40; Al16 12.35 1.02 14.53; Al21 5.82 6.28 13.56; Al23 10.15 2.70 12.50; F36 7.53 6.43 13.46; F92 8.89 7.92 15.05; F96 10.89 2.07 13.97"}, {"state": "AlF₂I", "formula": "AlIF₂", "bonded_neighbours_Å": {"Al1": "F3 1.63, F2 1.63, I4 2.43"}, "bader_charges_e": {"Al1": 2.48, "F2": -0.87, "F3": -0.87, "I4": -0.73}, "homo_lumo_gap_eV": {"r²SCAN+rVV10": 5.48, "HSE06-D3(BJ)": 5.95}, "positions_Å": "Al1 8.23 8.11 7.44; F2 9.34 8.62 6.36; F3 6.66 8.11 7.00; I4 8.90 7.37 9.66"}, {"state": "AlF₃", "formula": "AlF₃", "bonded_neighbours_Å": {"Al1": "F4 1.63, F3 1.63, F2 1.63"}, "bader_charges_e": {"Al1": 2.6, "F4": -0.87}}, {"state": "(AlF₂I)₂", "formula": "Al₂I₂F₄", "bonded_neighbours_Å": {"Al1": "F2 1.63, F3 1.80, F7 1.80, I4 2.43", "Al5": "F6 1.63, F7 1.80, F3 1.80, I8 2.43"}, "bader_charges_e": {"Al1": 2.52, "Al5": 2.52, "F7": -0.91, "I8": -0.74}}, {"state": "SiI₄", "formula": "SiI₄", "bonded_neighbours_Å": {"Si1": "I5 2.44, I3 2.44, I2 2.44, I4 2.44"}, "bader_charges_e": {"Si1": 2.04, "I5": -0.51}}, {"state": "SiFI₃", "formula": "SiI₃F", "bonded_neighbours_Å": {"Si1": "F2 1.58, I5 2.42, I3 2.42, I4 2.42"}, "bader_charges_e": {"Si1": 2.5, "F2": -0.87, "I5": -0.54}}]}, "run_times": ["r²SCAN+rVV10 relaxation in our DFT code, with the learned potential PET-MAD choosing the steps, 14 runs (100 to 104 atoms): 39 to 80 s each on 16 vCPUs (AMD EPYC, Intel Xeon).", "r²SCAN+rVV10 single point in our DFT code, with a search for lower electronic states, 14 runs (100 to 104 atoms): 46 to 218 s each on 16 vCPUs (AMD EPYC, Intel Xeon, Intel Xeon 6975P-C).", "search for low forms with the learned potential PET-MAD and D3(BJ), 3 runs (100 to 104 atoms): 1,331 to 2,497 s each on 16 vCPUs (AMD EPYC).", "search for low forms with the learned potential PET-MAD and D3(BJ), 4 runs (100 to 104 atoms): 1,318 to 2,254 s each on 32 vCPUs (AMD EPYC).", "rev-vdW-DF2 single point in our DFT code, with a search for lower electronic states, 4 runs (100 to 104 atoms): 31 to 85 s each on 16 vCPUs (AMD EPYC).", "RPBE single point in our DFT code, with a search for lower electronic states, 4 runs (100 to 104 atoms): 21 to 107 s each on 16 vCPUs (AMD EPYC, Intel Xeon).", "HSE06-D3(BJ) single point in our DFT code, with a search for lower electronic states, 2 runs (100 to 104 atoms): 11 s each on one H200.", "ωB97M-V single point in our DFT code, with a search for lower electronic states, 2 runs (100 to 104 atoms): 31 to 33 s each on one H200.", "HSE06-D3(BJ) single point in our DFT code, with a search for lower electronic states (104 atoms): 558 s on 16 vCPUs (Intel Xeon).", "ωB97M-V single point in our DFT code, with a search for lower electronic states (104 atoms): 1,248 s on 16 vCPUs (AMD EPYC).", "search for a molecule's low forms with the learned potential OrbMol-v2, 7 runs (2 to 7 atoms): 9 to 29 s each on 8 vCPUs (AMD EPYC).", "r²SCAN+rVV10 relaxation of a molecule in our DFT code, with the learned potential OrbMol-v2 choosing the steps, 7 runs (2 to 8 atoms): 12 to 20 s each on 16 vCPUs (AMD EPYC).", "r²SCAN+rVV10 single point of a molecule in our DFT code, with a search for lower electronic states, 6 runs (2 to 5 atoms): 29 to 56 s each on 8 vCPUs (AMD EPYC).", "rev-vdW-DF2 single point of a molecule in our DFT code, with a search for lower electronic states, 6 runs (2 to 5 atoms): 18 to 25 s each on 8 vCPUs (AMD EPYC).", "RPBE single point of a molecule in our DFT code, with a search for lower electronic states, 6 runs (2 to 5 atoms): 9 to 17 s each on 8 vCPUs (AMD EPYC).", "HSE06-D3(BJ) single point of a molecule in our DFT code, with a search for lower electronic states, 4 runs (2 to 4 atoms): 19 to 36 s each on 8 vCPUs (AMD EPYC).", "ωB97M-V single point of a molecule in our DFT code, with a search for lower electronic states, 4 runs (2 to 4 atoms): 63 to 90 s each on 8 vCPUs (AMD EPYC).", "HSE06-D3(BJ) single point in our DFT code, with a search for lower electronic states (100 atoms): 17 s on one H100.", "ωB97M-V single point in our DFT code, with a search for lower electronic states (100 atoms): 36 s on one H100.", "r²SCAN+rVV10 single point of a molecule in our DFT code, with a search for lower electronic states (8 atoms): 30 s on 16 vCPUs (AMD EPYC).", "rev-vdW-DF2 single point of a molecule in our DFT code, with a search for lower electronic states (8 atoms): 18 s on 16 vCPUs (AMD EPYC).", "RPBE single point of a molecule in our DFT code, with a search for lower electronic states (8 atoms): 11 s on 16 vCPUs (AMD EPYC).", "HSE06-D3(BJ) single point of a molecule in our DFT code, with a search for lower electronic states, 3 runs (5 to 8 atoms): 11 to 17 s each on one H200.", "ωB97M-V single point of a molecule in our DFT code, with a search for lower electronic states, 3 runs (5 to 8 atoms): 16 to 20 s each on one H200."]}